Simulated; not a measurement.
{"formula": "In2NpO6", "space_group": "P4_2/mnm", "property": "Bader charges", "method": {"name": "r²SCAN+U (U = 1 eV on Np), with Bader's analysis of the density", "program": "our DFT code", "known_error": "In our tests on over 100 crystals, our DFT code's and VASP's mean charges of an element differed by 0.01 e in the median, and by about 0.3 e at most, in perchlorates, where our DFT code's match a calculation with all the electrons."}, "notes": ["A Bader charge is not an oxidation state: in a salt it's usually smaller, and in an alloy it also counts how the atoms share the space.", "Our own script averages the atoms' charges, and gives any maximum of the density on a bond between two like atoms of a non-metal or metalloid to those atoms.", "The values leave out spin–orbit coupling.", "The remaining notes are on the crystal's structure and ground state.", "The ground state's moments on neptunium are the spins alone, without the orbital moments that spin–orbit coupling brings. The real moments on neptunium, and their order, may be quite different, or they may vanish.", "With spin–orbit coupling a gap in r²SCAN+U is usually too narrow, so it needn't be nearer the real one than the gap without.", "r²SCAN+U can choose the wrong magnetic order, or give one to a crystal that really has none."], "caution": "The crystal's structure or ground state is in some doubt; see the notes after the results.", "values": {"mean_charges_e": {"In": 2.04, "Np": 2.89, "O": -1.16}, "mean_basin_volumes_Å3": {"In": 11.7, "Np": 14.0, "O": 13.9}}, "structure": {"cell": {"a": 4.934, "c": 9.898}, "sites": [["In", "4e", 0, 0, 0.3342], ["Np", "2a", 0, 0, 0], ["O", "4f", 0.297, 0.297, 0], ["O", "8j", 0.307, 0.307, 0.3401]], "relaxed_in": "r²SCAN+U (U = 1 eV on Np)", "starting_structure": "a calculated one from the Alexandria database"}, "ground_state": {"method": "r²SCAN+U", "program": "our DFT code", "energy_above_hull_meV_per_atom": 7, "magnetic_order": "antiferromagnetic"}, "notes_on_the_results": {"notes": ["The remaining notes are on the crystal's structure and ground state.", "The ground state's band edges weren't searched for again with spin–orbit coupling, so its gap with that may be too wide."]}, "run_times": {"this_property": ["Our DFT code, r²SCAN+U single point with Bader charges (36 atoms, 96 k-points, spin-polarised): 83 s on 16 vCPUs (Intel Xeon)."]}}